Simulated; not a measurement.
{"formula": "Y4Te3", "space_group": "I-43d", "property": "orbital make-up of the electronic states", "method": {"name": "r²SCAN+rVV10, with Löwdin's projections of the states", "program": "our DFT code", "known_error": "In our tests on 61 crystals, our DFT code and VASP agreed within 0.05 eV on a centre and 1 point on a share nine times in ten, but another choice of orbitals often changes a share by 10 to 60% of itself, and typically moves a centre by 0.1 eV, or by 0.3 for an early metal's d and 0.7 for a metal's p."}, "notes": ["Our DFT code projects the states on free atoms' orbitals, made orthogonal by Löwdin's method, and our own script averages over energy, so counts and shares are approximate.", "A shell's centre is the mean energy of the middle 80% of its filled states, over all its element's atoms, and its marks are the means around their 10% and 90% points. Its count includes its share of the bonds, so a formally empty shell has one too.", "Energies are from the Fermi level, and states are counted down to −17 eV. A shell may have gaps between its marks, so its centre is a mean and needn't be a level. Weight in a distant band can pull a mark far out, and the centre too.", "Densities of states are of both spins, and are converged to about 5%, except beside narrow peaks and in dips. Those at the Fermi level are averaged over about 0.1 eV, so beside a steep edge they take in its tail.", "The rest of the states lies in shells that aren't named, such as most elements' outer s, or in no orbital, as between the atoms. Most metals' empty p shells aren't projected on, so their neighbours' counts and shares take in part of that weight.", "The d shell of Y is wide enough to take in part of the neighbours' states, so its weight in the filled states and at the Fermi level can be too high.", "These states are calculated without spin–orbit coupling, which would split Te 5p."], "values": {"filled_shells": {"Y 4d": {"electrons_per_atom": 2.4, "centre_eV": -2.57, "lower_mark_eV": null, "upper_mark_eV": -0.5}, "Te 5s": {"electrons_per_atom": 1.6, "centre_eV": -12.97, "lower_mark_eV": -13.3, "upper_mark_eV": -12.6}, "Te 5p": {"electrons_per_atom": 4.3, "centre_eV": -4.73, "lower_mark_eV": -6.0, "upper_mark_eV": -3.7}}, "states_at_the_fermi_level_per_eV_per_atom": 0.26, "mean_states_per_eV_per_atom_in_ranges_from_the_fermi_level": {"−1.5 to 0 eV": 0.57, "−0.3 to 0 eV": 0.23, "0 to 0.3 eV": 0.77, "0 to 1.5 eV": 0.8}, "shares_at_the_fermi_level_percent": {"Y 4d": 84, "Te 5p": 4, "Te 5s": 1, "the rest": 10}, "states_at_the_fermi_level_per_eV_per_atom_of_its_element": {"Y 4d": 0.38, "Te 5s": 0.005, "Te 5p": 0.026}}, "structure": {"cell": {"a": 9.092}, "sites": [["Y", "16c", 0.0723, 0.0723, 0.0723], ["Te", "12a", 0.375, 0, 0.25]], "relaxed_in": "r²SCAN+rVV10", "starting_structure": "a calculated one from the Alexandria database"}, "ground_state": {"method": "r²SCAN+rVV10", "program": "our DFT code", "energy_above_hull_meV_per_atom": 83, "magnetic_order": "none"}, "notes_on_the_results": {"notes": ["Part of Y 4d lies far down, among the s bands, which pull its lower mark down to −8.1 eV, so that isn't given as a value.", "Within 1.5 eV of the Fermi level the density of states, per eV and atom and averaged over about 0.1 eV, is highest (1.33) at −0.95 eV. It stays above half of that from −1.08 to −0.43 eV. Unaveraged, it is under 0.002, as in a gap or a very light band, from about −3.03 to −1.13 eV."]}, "run_times": {"this_property": ["Our DFT code, r²SCAN+rVV10 single point with density of states (14 atoms, 6×6×6 k-mesh, 10×10×10 k-mesh for the density of states): 19 s on 16 vCPUs (AMD EPYC)."]}}